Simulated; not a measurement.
{"formula": "CuMnSnS4", "space_group": "Imma", "property": "magnetic ground state among collinear orders", "method": {"name": "r²SCAN", "program": "dft", "known_error": "On metals of V to Ni other than oxides and halides in our tests, it told rightly whether a magnet has a net moment or is an antiferromagnet in 82 of 96, made strong magnets' net moments 14% too large on average, and gave moments to 13 of 22 that have no magnetic order. Its competing phases and elements may have used any of our builds. Put on one zero, their energies agreed within 0.13 meV per atom in nine of ten, but about one magnetic run in fifty ended in another state."}, "notes": ["The moments are spins alone, and a site's is that within a sphere whose radius is about 0.4 of its atom's shortest bond.", "A label such as S1 counts that element's sites, in the structure's order.", "The values with spin–orbit coupling rest on a further run, with no atom moved and the spins started along c. All the others leave it out.", "The polarisation is averaged over about 0.1 eV.", "Moments that are too large can reverse the polarisation's sign, as they do in iron.", "Without a U, r²SCAN can turn an insulating sulfide or selenide with moments into a metal, as r²SCAN did GaV₄S₈ in our tests, though most such metals had no gap in HSE06 either.", "r²SCAN can give a metal moments that are too large, or that the real one lacks, and can choose the wrong order."], "caution": "Some of these results are doubtful; see the notes after them.", "structure": {"cell": {"a": 7.166, "b": 7.311, "c": 10.295}, "sites": [["Cu", "4e", 0, 0.25, 0.6369], ["Mn", "4c", 0.25, 0.25, 0.25], ["Sn", "4a", 0, 0, 0], ["S", "8h", 0, 0.0164, 0.248], ["S", "8i", 0.2494, 0.25, 0.4942]], "relaxed_in": "r²SCAN", "starting_structure": "a calculated one from the Alexandria database"}, "values": {"magnetic_order": "ferromagnetic", "kind_of_order_is_decided_in_this_method": true, "net_moment_μB_per_formula_unit": 4.0, "magnetisation_T": 0.35, "site_moments_μB": {"Cu": -0.08, "Mn": 3.89, "S1": -0.05}, "spin_polarisation_at_fermi_level_percent": 100, "with_spin_orbit": {"sizes_of_spin_moments_μB": {"Mn": 3.89}, "net_spin_moment_μB_per_formula_unit": 4.0}, "without_it_on_the_same_k_points": {"sizes_of_spin_moments_μB": {"Mn": 3.89}, "net_spin_moment_μB_per_formula_unit": 4.0}, "list_of_orders": [{"order": "parallel spins", "energy_meV_per_magnetic_atom": 0}, {"order": "spins opposed in none of the Mn–Mn pairs at 3.59 Å and 1/4 at 6.30 Å", "energy_meV_per_magnetic_atom": 29}, {"order": "spins opposed in all of the Mn–Mn pairs at 3.59 Å and all at 6.30 Å", "energy_meV_per_magnetic_atom": 36}, {"order": "spins opposed in half of the Mn–Mn pairs at 3.59 Å and half at 6.30 Å", "energy_meV_per_magnetic_atom": 48}]}, "ground_state": {"method": "r²SCAN", "program": "dft", "energy_above_hull_meV_per_atom": 3}, "notes_on_the_results": {"notes": ["By their coarse meshes of k-points, the list's energies can be several meV off.", "This is the lowest state found from 11 collinear starts. The list's distances and energies, per Mn, are from rougher runs with fewer k-points, on the structure relaxed from parallel spins. With the two compared states relaxed and with the full k-points, the best other state (spins opposed in all of the pairs at 3.59 Å and all at 6.30 Å) lies 9.2 meV per Mn higher. The list leaves out further states, from +50 up.", "The best other state, which lay at +36 meV per Mn in the rougher runs, has relaxed into a structure that differs from the ground state's by a strain of up to 2.5% and shifts of up to 0.04 Å. A start with parallel spins that is relaxed from there reaches no clearly lower form.", "The minority spin has a gap of 0.50 eV, with the Fermi level within 0.05 eV of its upper edge."]}}